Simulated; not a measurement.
{"formula": "ZrTiCo2Ir2Zn2", "space_group": "P-4m2", "property": "Bader charges", "method": {"name": "r²SCAN, with Bader's analysis of the density", "program": "our DFT code", "known_error": "In our tests on over 100 crystals, our DFT code's and VASP's mean charges of an element differed by 0.01 e in the median, and by about 0.3 e at most, in perchlorates, where our DFT code's match a calculation with all the electrons."}, "notes": ["Sites are numbered by element in the order of the structure's list, and are given only where an element's atoms differ by 0.05 e or more.", "A Bader charge is not an oxidation state: in a salt it's usually smaller, and in an alloy it also counts how the atoms share the space.", "Our own script averages the atoms' charges, and gives any maximum of the density on a bond between two like atoms of a non-metal or metalloid to those atoms.", "Electrons between the atoms, as in an electride, count as an atom's unless the density has a maximum there.", "The values leave out spin–orbit coupling.", "The remaining notes are on the crystal's structure and ground state.", "r²SCAN puts the magnetic metals Cr, Fe and Co too low in energy beside many of their compounds, so one that has been made can seem unstable, most of all where that element is among its competing phases.", "r²SCAN can give a metal moments that are too large, or that the real one lacks, and can choose the wrong order."], "structure": {"cell": {"a": 4.247, "c": 6.272}, "sites": [["Zr", "1a", 0, 0, 0], ["Ti", "1c", 0.5, 0.5, 0.5], ["Co", "2g", 0, 0.5, 0.264], ["Ir", "2g", 0, 0.5, 0.7368], ["Zn", "1b", 0.5, 0.5, 0], ["Zn", "1d", 0, 0, 0.5]], "relaxed_in": "r²SCAN", "starting_structure": "a calculated one from the Open Quantum Materials Database"}, "values": {"mean_charges_e": {"Zr": 1.65, "Ti": 1.51, "Co": -0.24, "Ir": -1.59, "Zn": 0.25}, "charges_of_unlike_sites_e": {"Zn1": 0.2, "Zn2": 0.3}, "mean_basin_volumes_Å3": {"Zr": 12.1, "Ti": 9.0, "Co": 13.2, "Ir": 21.3, "Zn": 11.5}}, "ground_state": {"method": "r²SCAN", "program": "our DFT code", "energy_above_hull_meV_per_atom": 67, "magnetic_order": "antiferromagnetic"}, "run_times": {"this_property": ["Our DFT code, r²SCAN single point with Bader charges (16 atoms, 384 k-points, spin-polarised): 99 s on 16 vCPUs (AMD EPYC)."]}}